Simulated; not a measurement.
{"series": "The residual resistivity of NiAl (CsCl type) with Ar on sites of Al", "what_changes": "their number", "about": "These values are gathered from the members' own records, and the series may have further members that aren't given here. A pair of members is compared in the methods that have both. The methods disagree on it if two put it in opposite orders, each by more than any stated margin, and it's otherwise too close to tell if one is within that margin. Signs are counted likewise. A percentage is null where the mean size is within the margin. Agreement between methods doesn't show that they're right.", "quantities": [{"quantity": "the residual resistivity, in µΩ·cm", "methods_and_checks": ["The Kubo–Greenwood formula on plane-wave DFT in VASP, with our own extrapolation from an added scattering rate η to none, in three random supercells of about 200 sites, with their atoms at rest after relaxations by a learned potential and then PBEsol. The cells' scatter leaves a value unsure by several per cent or more, in all the methods alike, so close members' order is unsure. We didn't calculate whether a crystal would hold so much disorder. We compared about 680 of our results with about 3 defects for each 100 sites, in PBEsol, with the dilute limit by another method and program, which they needn't match exactly. In hosts with ample carriers, about 530 defects with no spin gave a median of 0.99 times that limit, with four fifths between 0.78 and 1.22 times, and all between 0.3 and 2.5. Another 70 weak scatterers, whose limit is under 5 µΩ·cm, gave 0.8 to 2.3 times, and 34 that were run with spin 0.2 to 1.9. In semimetals and other hosts with few carriers, 46 gave 0.1 to 3.3 times. That leaves out the cases that we call unresolved and ten whose guests lay in another place, and no larger amount was compared. The functionals share these errors, so their spread is no bound on them. This method narrowly passed its lab check on crystals. r²SCAN (or PBEsol, for three with moments) was off by a factor of 1.32 on average, where our limit for passing is 1.35, against the measured residual resistivities of 21 crystals with 2 to 26% of vacancies or solutes. It gave 0.6 to 1.3 times the measured value, but 3.5 times for one nitride whose perfect crystal is unstable. It put in the right order all ten pairs that differ only in amount, and whose measured values differ by over 20%. None had interstitials or exchanged atoms, and none was of NiAl, TiN, Ru, Mo, Rh or Ir."], "members": [{"member": "2.8 for each 100 of all its sites, which is 6% of its Al sites", "note": "In the relaxation up to 3 of a cell's atoms on sites moved by over 0.6 Å, so many of its defects may have changed their form, and the name says only how they began.", "r²SCAN": 31.6, "PBEsol": 31.0, "LDA": 30.5}, {"member": "6.1 for each 100 of all its sites, which is 12% of its Al sites", "note": "In the relaxation up to 51% of a cell's atoms on sites moved by over 0.6 Å, so the lattice has partly rebuilt itself, and the name says only how it began. A cell changed its shape by 12%, which a film's surroundings might not allow.", "r²SCAN": 75.7, "PBEsol": 71.9, "LDA": 70.6}], "agreement": {"margin": 2.0, "all methods": {"on_each_member's_sign": {"agree": 2, "disagree": 0}, "on_each_pair's_order": {"agree": 1, "disagree": 0}}, "PBEsol against r²SCAN": {"on_each_member's_sign": {"agree": 2, "disagree": 0}, "on_each_pair's_order": {"agree": 1, "disagree": 0}, "mean_difference": -2.2, "mean_absolute_difference_as_percent_of_the_mean_size": 4.1, "mean_absolute_difference_in_changes_between_members_as_percent_of_their_mean_size": 7.3}, "LDA against r²SCAN": {"on_each_member's_sign": {"agree": 2, "disagree": 0}, "on_each_pair's_order": {"agree": 1, "disagree": 0}, "mean_difference": -3.1, "mean_absolute_difference_as_percent_of_the_mean_size": 5.8, "mean_absolute_difference_in_changes_between_members_as_percent_of_their_mean_size": 9.1}}}]}